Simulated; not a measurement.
{"formula": "Rb3HBrCl", "space_group": "P2_1/m", "property": "band gap", "method": {"name": "HSE06, without phonons or spin–orbit coupling, but for the values that name the coupling", "program": "dft"}, "notes": ["HSE06's band edges were sought on its k-mesh, at points where the ground state's bands lie at or near their edges, and where its own levels pointed to a narrower gap. So a place that symmetry doesn't fix is usually taken from those bands, and is only rough.", "Coordinates of k are in the reciprocal axes of the conventional cell."], "values": {"band_gap_eV": 4.38, "gap_type": "indirect", "valence_top_at": "near k = (0.08, 0.39, −0.11)", "conduction_bottom_at": "near k = (0.17, 0, −0.24)", "least_direct_gap_eV": 4.51, "least_direct_gap_at": "near k = (0.14, 0, −0.17)", "band_gap_with_spin_orbit_eV": 4.38}, "structure": {"cell": {"a": 7.871, "b": 4.536, "c": 11.692, "beta": 101.97}, "sites": [["Rb", "2e", 0.0436, 0.25, 0.1717], ["Rb", "2e", 0.223, 0.25, 0.5161], ["Rb", "2e", 0.5622, 0.25, 0.1746], ["H", "2e", 0.8699, 0.25, 0.3609], ["Br", "2e", 0.6508, 0.25, 0.683], ["Cl", "2e", 0.2366, 0.25, 0.9496]], "relaxed_in": "r²SCAN+rVV10", "starting_structure": "a calculated one from the Alexandria database"}, "ground_state": {"method": "r²SCAN+rVV10", "program": "dft", "energy_above_hull_meV_per_atom": 23, "band_gap_eV": 3.69, "magnetic_order": "none"}, "notes_on_the_results": {"notes": ["Spin–orbit coupling doesn't change the gap in r²SCAN on this structure, and so is taken not to change HSE06's."], "on_the_method": {"known_error": "In our tests on ten ionic halides to which it gave 4 to 6 eV, HSE06 was 1.1 to 2.6 eV narrower than the measured band gap."}}, "run_times": {"this_property": ["HSE06 single point with band energies (12 atoms, 18 k-points, bands at 11 k-points): 27 s on 16 vCPUs (Intel Xeon).", "r²SCAN single point, 2 runs (12 atoms): 11 s (24 k-points) and 15 s (96 k-points) on 4 vCPUs (Intel Xeon).", "r²SCAN single point with band energies (12 atoms, 24 k-points, bands at 70 k-points): 14 s on 16 vCPUs (Intel Xeon).", "r²SCAN single point with band energies, 2 runs (12 atoms, 24 k-points): 16 s (bands at 30 k-points) and 27 s (bands at 38 k-points) on 4 vCPUs (Intel Xeon).", "r²SCAN+SOC single point with band energies (12 atoms, 24 k-points, with a search for the band edges over many further k-points): 14 s on 16 vCPUs (Intel Xeon).", "Together these used 19 vCPU-minutes.", "Of these, the runs added for a study of the band edges with spin–orbit coupling (methods run: r²SCAN, r²SCAN+SOC) used 12 vCPU-minutes.", "A calculation may also rest on runs that weren't added for it."]}}